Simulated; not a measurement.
{"formula": "LiTl2TiCl6", "space_group": "C2/m", "property": "band gap", "method": {"name": "HSE06, without phonons or spin–orbit coupling, but for the values that name the coupling", "program": "dft", "known_error": "In our tests on 44 magnetic insulators of 3d metals, HSE06 missed the measured gap, mostly an edge of absorption, by 0.7 eV on average, and was usually too wide."}, "notes": ["Whether the gap is direct is judged in the zone of the magnetic cell, which is twice as large as the crystal's primitive cell and folds its bands.", "Excitations within a partly filled d shell can absorb light far below this gap.", "That is with the moments along c, and is only an estimate, since a magnet's band edges may be other states in the two methods.", "The remaining notes are on the crystal's structure and ground state.", "r²SCAN+U+rVV10 can choose the wrong magnetic order, or give one to a crystal that really has none.", "A U can give moments to a compound with one d electron that really has none, as it does the metal SrVO₃, and VO₂, whose ions really pair.", "With a U, an order of the d orbitals can distort a crystal far more than it really does."], "structure": {"cell": {"a": 11.971, "b": 6.868, "c": 5.923, "beta": 92.09}, "sites": [["Li", "2a", 0, 0, 0], ["Tl", "4i", 0.3332, 0, 0.7258], ["Ti", "2c", 0, 0, 0.5], ["Cl", "4i", 0.1647, 0, 0.2697], ["Cl", "8j", 0.0822, 0.248, 0.743]], "relaxed_in": "r²SCAN+U+rVV10 (U = 1.4 eV on Ti)", "starting_structure": "a calculated one, made by putting other elements into a structure from the Materials Project or the Crystallography Open Database and relaxing it with the learned potential PET-OMat"}, "values": {"band_gap_eV": 2.68, "gap_type": "indirect", "least_direct_gap_eV": 2.75, "band_gap_with_spin_orbit_eV": 2.67, "sizes_of_the_largest_moments_within_atomic_spheres_μB": {"Ti": 0.81}}, "ground_state": {"method": "r²SCAN+U+rVV10", "program": "dft", "energy_above_hull_meV_per_atom": 0, "band_gap_eV": 1.74, "band_gap_with_spin_orbit_eV": 1.73, "magnetic_order": "antiferromagnetic"}, "notes_on_the_results": {"notes": ["The gap with spin–orbit coupling is HSE06's, less the 0.01 eV that the coupling takes from the gap in r²SCAN+U+rVV10 on this structure.", "The remaining notes are on the crystal's structure and ground state.", "The crystal's relaxation began in space group P-3m1 with 10 atoms in the primitive cell, and didn't keep that symmetry."]}, "run_times": {"this_property": ["HSE06 single point with band energies (20 atoms, 18 k-points, bands at 4 k-points, spin-polarised): 86 s on 16 vCPUs (Intel Xeon)."]}}